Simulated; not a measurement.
{"title": "Diffusion of Ti through W₂C, by W vacancies", "series": ["Guests in W₂C, on the W site", "Ti in conducting carbides, on a metal's site"], "method": "Plane-wave PAW DFT in our DFT code, in a neutral periodic cell of the ideal crystal, of fixed size, at 0 K, with no zero-point energy or spin–orbit coupling. The learned potential PET-OMat-S 1.0 proposed starting structures, and gives none of the values. r²SCAN relaxed them with quicker settings: a 2×2×2 k-mesh, a smearing of 0.2 eV, coarser grids, larger cores for a host's late metals, and plane waves that fade out around 390 eV. r²SCAN's energies are single points at those structures, on a 6×6×6 mesh (interpolated from a coarser one) with that cutoff at 390 eV and a search for lower electronic and magnetic states, and are extrapolated from a smearing of 0.1 eV to none. PBEsol, RPBE and optB86b-vdW gave single points on the coarse mesh, with spin only where r²SCAN has moments and with those structures stretched to each one's own lattice, and take r²SCAN's correction for the mesh. HSE06 did likewise at r²SCAN's lattice, for r²SCAN's lowest form and highest saddle alone, though a hybrid on so coarse a mesh is unreliable in a conductor.", "search": "The potential found 25 forms and tried 102 paths between them. r²SCAN then made 20 relaxations, screened the saddles that could matter by single points, and made 22 climbing-image elastic bands, from bent starts. No saddle's vibrations were calculated. The search allows one vacancy, within 5.3 Å of the guest, and at most one host atom on a wrong site, so it leaves out clusters of vacancies. This is diffusion through the perfect lattice, while in a real film grain boundaries are often much faster.", "definitions": "The migration barrier is the highest saddle of the lowest path found on which the guest can travel without end, over the defect's lowest form. The pair has to travel as a whole, so the vacancy must also get round the guest, or leave it and come back. A binding energy is positive where the two attract. The activation energies are the highest saddle over the lone guest on its site, with and without the cost of making the vacancy, and hold at low temperature while few guests are paired. But where a vacancy costs less than the binding energy, most guests on these sites are paired in equilibrium, so the one with equilibrium vacancies counts from the pair, and equals the migration barrier. Clusters aren't allowed for. A guest that prefers another sort of site has to pay that difference too. A removed host atom goes to a reservoir at either of two limits. Each is where the host meets that pure element (body-centred cubic W; diamond) or, if that comes first, where the other element's vacancies cost nothing. Each method has its own limits, which are named as in r²SCAN. These are outer bounds, which ignore antisites, the host's other compounds and any that the guest would form. A relaxation volume is by how much the defect would swell the crystal at a fixed shape (which the bulk modulus also assumes), and directions are on the conventional cell's three axes.", "known_errors": "Against measurements, the main method's activation energies with equilibrium vacancies, taken at a pure element's chemical potential or midway between the two and not at these records' narrower limits, were 51% off on average (2.25 eV, and at worst 101% too high, for Mo in MoSi₂) for 10 cases in TiC, ZrC, NbC, NiAl, MoSi₂, TiSi₂, CoSi₂ and TiN, and 9 were too high. That misses our mark for the values. The other functionals erred alike. The cell's size and the search's limits explain a part. The rest, which wasn't tested, is probably that real samples are off stoichiometry, and diffuse by clusters of defects or along boundaries. So diffusion in a real film may be many decades faster. The barrier wasn't checked apart from the other terms. In tests, a final mesh 1.6 times as dense moved 9 barriers by 0.01 eV on average (0.4% of their size, and 0.03 eV at most), and 21 vacancies' formation energies by 0.03 eV on average (1.4% of their size, and 0.13 eV at most). Cells of twice the size moved 14 barriers by 0.09 eV on average (3.0% of their size, and 0.39 eV at most), and 12 vacancies' formation energies by 0.07 eV on average (2.3% of their size, and 0.29 eV at most). VASP in our DFT code's place moved 7 barriers by 0.01 eV on average (0.3% of their size, and 0.02 eV at most), and 4 vacancies' formation energies by 0.01 eV on average (0.3% of their size, and 0.02 eV at most). The search can miss a lower path or form. Of 53 routes that a test searched again, twice as hard and with other potentials, 4 ended with a saddle or a resting form over 0.1 eV lower, and 2 with one that much higher, by up to 23% of the barrier. Binding energies are less sure in proportion. The denser mesh moved 7 of them by 0.03 eV on average (9% of their size, and 0.06 eV at most), and the larger cells moved 10 by 0.04 eV (10%, and 0.14 eV at most).", "host": {"name": "W₂C", "structure": "ε-Fe₂N type, a hexagonal metal with half its octahedral holes filled", "space_group": "P-31m (162)", "r²SCAN lattice constants, Å": [5.226, 5.226, 4.745], "r²SCAN bulk modulus, GPa": 352, "supercell": "108 sites, at least 11.48 Å from their images", "formation energy, eV per atom": {"r²SCAN": -0.03, "PBEsol": -0.08, "RPBE": -0.05, "optB86b-vdW": -0.07}, "r²SCAN mean Bader charges, e": {"W": 0.89, "C": -1.78}, "r²SCAN chemical potentials, in eV from the pure elements'": {"W-rich": {"W": 0.0, "C": -0.08}, "C-rich": {"W": -0.04, "C": 0.0}}}, "values": {"migration barrier, eV": {"r²SCAN": 3.06, "PBEsol": 3.07, "RPBE": 3.03, "optB86b-vdW": 2.96, "HSE06": 3.22}, "vacancy's formation energy, eV": {"against pure W": {"r²SCAN": 1.42, "PBEsol": 1.89, "RPBE": 1.39, "optB86b-vdW": 1.73}, "W-rich": {"r²SCAN": 1.42, "PBEsol": 1.87, "RPBE": 1.37, "optB86b-vdW": 1.7}, "C-rich": {"r²SCAN": 1.38, "PBEsol": 1.76, "RPBE": 1.31, "optB86b-vdW": 1.63}}, "activation energy with equilibrium vacancies, eV": {"W-rich": {"r²SCAN": 4.44, "PBEsol": 4.92, "RPBE": 4.37, "optB86b-vdW": 4.64}, "C-rich": {"r²SCAN": 4.4, "PBEsol": 4.82, "RPBE": 4.32, "optB86b-vdW": 4.57}}, "binding energy of the lowest pair, eV": {"r²SCAN": 0.04, "PBEsol": 0.02, "RPBE": 0.03, "optB86b-vdW": 0.02}, "activation energy at a fixed concentration of vacancies, eV": {"r²SCAN": 3.02, "PBEsol": 3.05, "RPBE": 3.01, "optB86b-vdW": 2.94}, "r²SCAN binding energy of a pair 5.17 Å apart, partly with the quicker settings, eV": 0.0, "the path's highest hop that moves the guest": {"in which": "the guest moves 3.0 Å", "its top over the lowest pair, eV": {"r²SCAN": 2.1, "PBEsol": 2.19, "RPBE": 2.11, "optB86b-vdW": 2.1}}, "directions": "That barrier is for travel along [0 0 1] or any equivalent. A vacancy that goes further than 5.3 Å from the guest wasn't tried, and might open more directions at that barrier.", "migration barrier in all three dimensions (an upper bound), eV": {"r²SCAN": 3.17, "PBEsol": 3.29, "RPBE": 3.16, "optB86b-vdW": 3.13}, "agreement": "r²SCAN, PBEsol, RPBE and optB86b-vdW put the migration barrier from 2.96 to 3.07 eV, a spread of 4% of r²SCAN's value."}, "rates": {"about": "Each is log₁₀ of a rate in s⁻¹, as ν exp(−E/kT) with that functional's energy. ν is 2.8 THz, the frequency in a sine-shaped well of the limiting hop's r²SCAN height, length and mass. That leaves out the entropy and the number of equivalent hops, which can add two or more decades, and an error of 0.1 eV is 0.75 decades at 400 °C.", "one pair's passages over the highest saddle": {"100 °C": {"r²SCAN": -28.8, "PBEsol": -29.1, "RPBE": -28.5, "optB86b-vdW": -27.6}, "400 °C": {"r²SCAN": -10.4, "PBEsol": -10.6, "RPBE": -10.3, "optB86b-vdW": -9.7}, "800 °C": {"r²SCAN": -1.9, "PBEsol": -2.0, "RPBE": -1.8, "optB86b-vdW": -1.5}}}, "the lowest form, in r²SCAN": {"form": "The guest is on a site of W, 0.02 Å from its centre. Empty site: W (4.2 Å from the guest).", "guest's nearest atoms' distances, Å": {"C": [2.11, 2.11, 2.11]}, "guest's Bader charge, e": 1.5, "guest's Bader volume, Å³": 9.1, "guest's moment, μB": 0.0, "relaxation volume, Å³": -4.0, "atoms around the guest (x y z from it, Å)": "C -0.90 -1.55 1.11; C 1.73 -0.01 -1.20; C -0.87 1.50 -1.20; W 0.84 -1.51 2.32; W -1.73 -0.03 2.32; W 0.87 1.51 2.34; W 0.87 1.51 -2.40; W 2.61 -1.51 -0.04; W -2.61 1.51 -0.04; W -0.01 3.02 -0.01; W 2.62 1.50 -0.01; W 0.91 -1.49 -2.47; W -1.75 0.05 -2.47; W 0.00 -3.13 0.02; W -2.71 -1.56 0.02"}, "the highest saddle, in r²SCAN": {"on a hop in which": "an atom of W moves 3.07 Å", "that atom's nearest atoms' distances, Å": {"C": [2.08, 2.1, 2.37, 2.52], "Ti": [2.59], "W": [2.64]}, "guest's nearest atoms' distances, Å": {"C": [2.07, 2.12, 2.18], "W": [2.59]}, "guest's Bader charge, e": 1.43, "guest's Bader volume, Å³": 8.7, "guest's moment, μB": 0.0, "relaxation volume, Å³": -3.8, "atoms around the guest (x y z from it, Å)": "C 1.60 -0.14 -1.31; C -1.04 1.27 -1.35; C -1.12 -1.65 0.88; W -2.02 -1.29 -0.99; W 0.72 1.41 2.27; W 0.63 -1.65 2.22; W 2.48 1.40 -0.11; W -0.18 2.90 -0.10; W 0.73 1.40 -2.45; W -1.93 -0.21 2.18; W 2.49 -1.67 -0.14; W 0.63 -1.62 -2.45; W -2.80 1.41 -0.24; W -0.12 -3.25 -0.06; C 1.58 2.89 1.06"}, "path": {"about": "Energies here are r²SCAN's with the quicker settings, over form A, which is the lowest with the final ones. These hops can be repeated without end, and each round advances the guest by 4.75 Å along [0 0 1] on average.", "forms": {"A": {"energy, eV": 0.0, "form": "The guest is on a site of W, 0.02 Å from its centre. Empty site: W (4.2 Å from the guest)."}, "B": {"energy, eV": 0.18, "form": "The guest is on a site of W, 0.04 Å from its centre. Empty site: W (3.0 Å from the guest)."}, "C": {"energy, eV": 0.26, "form": "The guest is on a site of W, 0.07 Å from its centre. Empty site: W (3.0 Å from the guest)."}, "D": {"energy, eV": 0.25, "form": "The guest is on a site of W, 0.09 Å from its centre. Empty site: W (2.8 Å from the guest)."}}, "hops": [{"from": "A", "to": "B", "in which": "an atom of W moves 3.02 Å", "top, eV": 2.76}, {"from": "B", "to": "C", "in which": "an atom of W moves 3.07 Å", "top, eV": 3.02}, {"from": "C", "to": "C", "in which": "the guest moves 3.0 Å", "top, eV": 2.06}, {"from": "C", "to": "B", "in which": "an atom of W moves 3.07 Å", "top, eV": 3.02}, {"from": "B", "to": "D", "in which": "an atom of W moves 2.78 Å", "top, eV": 2.36}, {"from": "D", "to": "D", "in which": "the guest moves 2.76 Å", "top, eV": 1.87}, {"from": "D", "to": "B", "in which": "an atom of W moves 2.78 Å", "top, eV": 2.36}, {"from": "B", "to": "A", "in which": "an atom of W moves 3.02 Å", "top, eV": 2.76}]}, "run_times": ["r²SCAN relaxation of the perfect supercell, in our DFT code (108 atoms): 67 s on 16 vCPUs (AMD EPYC).", "r²SCAN single points at the full cutoff, on the fine mesh with a search for lower electronic states, and on the coarse mesh, in our DFT code, 9 runs (107 to 108 atoms): 390 to 1,070 s each on 32 vCPUs (AMD EPYC, AMD EPYC 9755, Intel Xeon).", "single points in PBEsol, RPBE, optB86b-vdW, in our DFT code, 4 runs (107 to 108 atoms): 106 to 801 s each on 8 vCPUs (AMD EPYC, Intel Xeon).", "relaxations of a reference crystal or molecule in each functional, in our DFT code, 8 runs (1 to 9 atoms): 4 to 70 s each on 8 vCPUs (AMD EPYC).", "a search for forms and paths with the learned potential PET-OMat-S 1.0, which only proposes structures (107 atoms): 604 s on 8 vCPUs (Intel Xeon).", "a stretch of the search for the lowest path, which is many r²SCAN relaxations and elastic bands, in our DFT code, 4 runs (107 atoms): 877 to 2,964 s each on 16 vCPUs (AMD EPYC, Intel Xeon).", "single points in HSE06, in our DFT code (107 atoms): 41 s on one H100.", "a search for single sites' forms with the learned potential PET-OMat-S 1.0, which only proposes structures, 2 runs (107 to 108 atoms): 63 to 412 s each on 4 vCPUs (AMD EPYC).", "r²SCAN relaxations of one site, in our DFT code, 2 runs (107 to 108 atoms): 149 to 577 s each on 8 vCPUs (AMD EPYC)."]}